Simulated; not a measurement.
{"formula": "NiPdVSe4", "space_group": "Imma", "property": "orbital make-up of the electronic states", "method": {"name": "r²SCAN, with Löwdin's projections of the states", "program": "our DFT code", "known_error": "In our tests on 61 crystals, our DFT code and VASP agreed within 0.05 eV on a centre and 1 point on a share nine times in ten, but another choice of orbitals often changes a share by 10 to 60% of itself, and typically moves a centre by 0.1 eV, or by 0.3 for an early metal's d and 0.7 for a metal's p."}, "notes": ["Our DFT code projects the states on free atoms' orbitals, made orthogonal by Löwdin's method, and our own script averages over energy, so counts and shares are approximate.", "A shell's centre is the mean energy of the middle 80% of its filled states, over all its element's atoms, and its marks are the means around their 10% and 90% points. Its count includes its share of the bonds, so a formally empty shell has one too.", "Energies are from the Fermi level, and states are counted down to −12 eV, or −17 for V 3d and Se 4p. A shell may have gaps between its marks, so its centre is a mean and needn't be a level. Weight in a distant band can pull a mark far out, and the centre too.", "Densities of states are of both spins, and are converged to about 5%, except beside narrow peaks and in dips. Those at the Fermi level are averaged over about 0.1 eV, so beside a steep edge they take in its tail.", "The rest of the states lies in shells that aren't named, such as most elements' outer s, or in no orbital, as between the atoms. Most metals' empty p shells aren't projected on, so their neighbours' counts and shares take in part of that weight.", "These states are calculated without spin–orbit coupling, which would split Se 4p.", "The remaining notes are on the crystal's structure and ground state.", "Without a U, r²SCAN can turn an insulating sulfide or selenide with moments into a metal, as r²SCAN did GaV₄S₈ in our tests, though most such metals had no gap in HSE06 either.", "r²SCAN can give a metal moments that are too large, or that the real one lacks, and can choose the wrong order."], "structure": {"cell": {"a": 7.073, "b": 7.399, "c": 10.576}, "sites": [["Ni", "4a", 0, 0, 0], ["Pd", "4e", 0, 0.25, 0.6271], ["V", "4c", 0.25, 0.25, 0.25], ["Se", "8h", 0, 0.0126, 0.231], ["Se", "8i", 0.2252, 0.25, 0.0102]], "relaxed_in": "r²SCAN", "starting_structure": "a calculated one from the Alexandria database"}, "values": {"filled_shells": {"Ni 3d": {"electrons_per_atom": 8.6, "centre_eV": -2.43, "lower_mark_eV": -4.2, "upper_mark_eV": -1.2}, "Pd 4d": {"electrons_per_atom": 9.1, "centre_eV": -2.73, "lower_mark_eV": -4.8, "upper_mark_eV": -0.9}, "V 3d": {"electrons_per_atom": 3.7, "centre_eV": -1.86, "lower_mark_eV": -5.3, "upper_mark_eV": -0.3}, "Se 4p": {"electrons_per_atom": 4.5, "centre_eV": -3.61, "lower_mark_eV": -5.7, "upper_mark_eV": -1.0}}, "states_at_the_fermi_level_per_eV_per_atom": 0.42, "mean_states_per_eV_per_atom_in_ranges_from_the_fermi_level": {"−1.5 to 0 eV": 0.78, "−0.3 to 0 eV": 0.53, "0 to 0.3 eV": 0.38, "0 to 1.5 eV": 0.58}, "shares_at_the_fermi_level_percent": {"Se 4p": 43, "V 3d": 27, "Pd 4d": 15, "Ni 3d": 9, "the rest": 5}, "states_at_the_fermi_level_per_eV_per_atom_of_its_element": {"Ni 3d": 0.27, "Pd 4d": 0.44, "V 3d": 0.79, "Se 4p": 0.31}}, "ground_state": {"method": "r²SCAN", "program": "our DFT code", "energy_above_hull_meV_per_atom": 80, "magnetic_order": "ferromagnetic"}, "notes_on_the_results": {"notes": ["Within 1.5 eV of the Fermi level the density of states, per eV and atom and averaged over about 0.1 eV, is highest (1.04) at −1.05 eV. Within 1.5 eV of the Fermi level it is lowest (0.24) at the upper end of that range."]}, "run_times": {"this_property": ["Our DFT code, r²SCAN single point with density of states (14 atoms, 7×7×7 k-mesh, 13×13×13 k-mesh for the density of states, spin-polarised): 5.5 min on 16 vCPUs (Intel Xeon)."]}}